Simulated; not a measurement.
{"formula": "Rb3Mn2F7", "space_group": "I4/mmm", "property": "magnetocrystalline anisotropy and orbital moments", "method": {"name": "r²SCAN with spin–orbit coupling, in the projected form, by second variation", "program": "dft", "known_error": "On insulators with first-row d³ or high-spin d⁵ ions in our tests, it missed the measured anisotropy by up to 0.35 meV per magnetic atom. On eight of those in the DFT code, second variation missed by up to 0.13 meV, which was half of that crystal's measured value, and gave the wrong sign for one with a tiny anisotropy. r²SCAN has no unique form for spins that can tilt. On 60 random magnets with small cells, in the DFT code but with older PAW data and coarser k-meshes, the spin–orbit part in its multicollinear form, which we trust less, differed from the projected form's by a median of 21%, and had the other sign for 6. In the projected form, second variation came within 10% of self-consistent runs for 56 of the 58 of those that had both."}, "notes": ["The anisotropy is for 0 K, and includes the dipolar energy. We haven't tested the orbital moments against measurements.", "An element's sites are numbered as they come in the structure.", "The remaining notes are on the crystal's structure and ground state.", "In our tests on five chlorides and bromides, the gap in r²SCAN with a U was up to 1.5 eV too narrow. We have tested no fluoride, whose gap may be several eV too narrow.", "r²SCAN+U can choose the wrong magnetic order, or give one to a crystal that really has none."], "values": {"anisotropy_constant_MJ_per_m3": 0.031, "anisotropy_energy_meV_per_magnetic_atom": 0.019, "easy_axis": "c", "hard_axis": "[110]", "direction_is_clear_of_the_known_error": false, "orbital_moments_μB": {"spins along c": {"Mn": 0.002}, "spins along [1 −1 0]": {"Mn": 0.002}}}, "structure": {"cell": {"a": 4.242, "c": 22.304}, "sites": [["Rb", "2a", 0, 0, 0], ["Rb", "4e", 0, 0, 0.1853], ["Mn", "4e", 0, 0, 0.4043], ["F", "2b", 0, 0, 0.5], ["F", "4e", 0, 0, 0.3101], ["F", "8g", 0, 0.5, 0.0947]], "relaxed_in": "r²SCAN+U (U = 1.7 eV on Mn)", "starting_structure": "a calculated one, made by putting other elements into a structure from the Materials Project or the Crystallography Open Database and relaxing it with the learned potential PET-OMat"}, "ground_state": {"method": "r²SCAN+U", "program": "dft", "energy_above_hull_meV_per_atom": 0, "magnetic_order": "antiferromagnetic"}, "notes_on_the_results": {"notes": ["In the calculated order, spins are opposed in all of the Mn–Mn pairs at 4.24 Å and in all at 4.27 Å. The real crystal's pattern can be another.", "Spin–orbit coupling is added to the collinear state by second variation. In r²SCAN the spin moments within atomic spheres are Mn ±4.21, F2 ±0.04 μB. This calculation leaves out the U, so its moments and gap differ from the ground state's. Without spin–orbit coupling, and on a rough k-mesh, the gap is about 3.4 eV.", "The easiest direction comes out as c. Spins along [1 −1 0] cost 0.0194 meV per magnetic atom more, and along [110], the hardest, 0.0202. The barrier between the first two is K = 0.0309 MJ/m³. K is less than semilocal functionals usually miss by in an insulator, so which direction is easier isn't settled. The order has less symmetry than the crystal, and this is for the domain whose spins are reversed by the shortest step along [1 −1 1] and kept by that along [111].", "In meV per magnetic atom, the energy along [1 −1 0] less that along c is made of +0.0010 from spin–orbit coupling in second variation and +0.0184 from the dipolar fields between the atoms (without a sample's shape). Half the change in each element's spin–orbit energy is Rb +0.0006, Mn +0.0025, F −0.0021. That splits what two elements cause together equally between them, and would add up to the first part if second order were exact.", "Orbital moments are means over a site's atoms, projected on orthogonalised (Löwdin) atomic orbitals, in second variation, and positive where parallel to the atom's spin.", "The dipolar part is summed over the spin density of the run without spin–orbit coupling. It leaves out each atom's field on itself, taking an atom to be all the points that lie nearest to it. With touching spheres as the atoms, it would be +0.0181 meV per magnetic atom, in place of +0.0184.", "In its projected form, r²SCAN sees the spin density only along the direction that is being tested, so a tilt of the spins away from that direction has no exchange field.", "The finest k-mesh has 160 points, with a smearing of 0.05 eV. The directions are compared by their free energies at that smearing. The PAW data and the cutoff, of 627 eV, are the defaults of the DFT code."]}, "run_times": {"this_property": ["r²SCAN single point (24 atoms, 20 k-points, spin-polarised): 57 s on 4 vCPUs (Intel Xeon).", "NumPy and SciPy, dipolar sum over the spin density: 56 s on 4 vCPUs (Intel Xeon).", "r²SCAN single point with force-theorem magnetic anisotropy, continued from the converged state, 2 runs (24 atoms, 20 k-points, spin-polarised): 2.5 min and 4.7 min (160-point k-mesh for the non-self-consistent bands) on 4 vCPUs (Intel Xeon).", "Together these used 36 vCPU-minutes."]}}